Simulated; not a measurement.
{"formula": "C11H11NO6", "space_group": "P-1", "property": "refractive index and optical absorption", "method": {"name": "r²SCAN+rVV10 by independent particles, moved to HSE06's gap, without excitons, local fields, phonons or spin–orbit coupling", "program": "dft", "known_error": "In our tests on three crystals of molecules or rare-gas atoms the refractive index was 6 to 9% too high, partly because their relaxed cells are denser than the measured ones."}, "notes": ["Local fields, which are strong in a molecule or a molecular ion, would lower the index most along its bonds, and can halve the birefringence, though they hardly changed a carbonate's.", "The onsets rest on HSE06's gap, which is too narrow in such crystals, and leave out excitons, which lower a real edge and so take back much of that error, or reverse it. In our two tests, that gap lay 0.3 and 0.4 eV above the measured edge of absorption.", "Coordinates of k are in the reciprocal axes of the conventional cell.", "The remaining notes are on the crystal's structure and ground state.", "In a crystal of molecules, the gap in r²SCAN+rVV10 was typically 35 to 45% narrower than by G₀W₀ in our tests."], "caution": "The crystal's structure or ground state is in some doubt; see the notes after the results.", "structure": {"cell": {"a": 7.167, "b": 8.234, "c": 9.398, "alpha": 103.21, "beta": 90.81, "gamma": 100.33}, "sites": [["C", "2i", -0.0059, 0.4868, 0.1967], ["C", "2i", 0.1983, 0.9577, 0.8736], ["C", "2i", 0.1927, 0.8527, 0.3162], ["C", "2i", 0.2183, 0.0135, 0.4068], ["C", "2i", 0.194, 0.5387, 0.2735], ["C", "2i", 0.2227, 0.7153, 0.3716], ["C", "2i", 0.2685, 0.0374, 0.5545], ["C", "2i", 0.2766, 0.7434, 0.5198], ["C", "2i", 0.2983, 0.9032, 0.6156], ["C", "2i", 0.3331, 0.5263, 0.1532], ["C", "2i", 0.3555, 0.9227, 0.7736], ["H", "2i", 0.1133, 0.5179, 0.7227], ["H", "2i", -0.0313, 0.5779, 0.1346], ["H", "2i", -0.0215, 0.3625, 0.1214], ["H", "2i", 0.1444, 0.0497, 0.0694], ["H", "2i", 0.1504, 0.8339, 0.2019], ["H", "2i", 0.1952, 0.1206, 0.3653], ["H", "2i", 0.216, 0.4488, 0.3384], ["H", "2i", 0.3048, 0.6377, 0.5624], ["H", "2i", 0.3961, 0.8052, 0.7881], ["H", "2i", 0.4783, 0.0237, 0.8122], ["H", "2i", 0.4865, 0.6029, 0.94], ["O", "2i", 0.0294, 0.9171, 0.8314], ["O", "2i", 0.2575, 0.0288, 0.0097], ["O", "2i", 0.2836, 0.2335, 0.7761], ["O", "2i", 0.3097, 0.3269, 0.5788], ["O", "2i", 0.3458, 0.6196, 0.0671], ["O", "2i", 0.4283, 0.4035, 0.1459], ["N", "2i", 0.2886, 0.2105, 0.6424]], "relaxed_in": "r²SCAN+rVV10", "starting_structure": "a measured one from the Crystallography Open Database"}, "values": {"refractive_index_at_long_wavelengths": 1.73, "electronic_permittivity": 3.0, "refractive_index_at_589_nm": 1.78, "refractive_index_at_589_nm_by_polarisation": {"nearly perpendicular to the bc plane": 1.57, "at 36° from c": 1.84, "at 49° from b": 1.92}, "birefringence_at_long_wavelengths": 0.283, "birefringence_at_589_nm": 0.345, "abbe_number": 19, "onset_of_direct_absorption_at_1_per_μm_eV": 3.9, "onset_above_band_gap_eV": 0.01, "onset_of_direct_absorption_at_10_per_μm_eV": 4.0, "direct_absorption_at_589_nm_per_μm": 0, "efficiency_of_an_ideal_solar_cell_0.5_μm_thick_by_direct_absorption_percent": 0.1}, "ground_state": {"method": "r²SCAN+rVV10", "program": "dft", "energy_above_hull_meV_per_atom": 287, "magnetic_order": "none"}, "notes_on_the_results": {"notes": ["Every transition is moved up by 0.89 eV, which makes the least direct gap 3.89 eV, as in HSE06. That is also its band gap.", "The transition across r²SCAN+rVV10's least direct gap, at the zone-boundary point k = (0.5, 0, −0.5), is forbidden or nearly so: its Kane energy 2|p|²/m is under 0.01 eV. The first transition at that point whose mean Kane energy is 1 eV or more lies 1.44 eV higher.", "Some polarisation reaches 1 per μm at 3.89 eV, and at 4.71 eV all of them do, a spread of 0.82 eV. The first polarisation lies at 28° from b and the last at 45° from c, 81° apart.", "Up to 11 eV, the mean ε₂, smoothed by 0.1 eV, has peaks of 3.1 at 4.1 eV, 1.1 at 4.8 eV, 2.9 at 6.2 eV and 1.8 at 8.2 eV.", "The remaining notes are on the crystal's structure and ground state.", "The crystal's relaxation moved far from the starting structure.", "Its volume ends 10% smaller than in the measured structure from which it began. The calculation leaves out thermal and zero-point expansion."]}, "run_times": {"this_property": ["HSE06 single point with band energies (58 atoms, 24 k-points, bands at 5 k-points): 50 s on 32 vCPUs (Intel Xeon).", "r²SCAN+rVV10 single point with independent-particle optics (58 atoms, 36 k-points, 18-point k-mesh for the optics, 230 bands, k·p interpolation between the k-points): 27 s on 16 vCPUs (AMD EPYC).", "r²SCAN+rVV10 single point with independent-particle optics (58 atoms, 36 k-points, 1 k-point for the optics, 80 empty bands): 46 s on 16 vCPUs (Intel Xeon).", "Together these used 46 vCPU-minutes."]}}